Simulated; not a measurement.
{"material": "amorphous Sn₆₇Ga₁₇Hf₁₆ oxide", "family": "amorphous oxide semiconductors", "design": {"base": "Sn", "second": "Ga", "second_percent": 17, "third": "Hf", "third_percent": 16, "fourth": null, "fourth_percent": 0}, "nominal_atomic_percent": {"Ga": 5.83, "Hf": 5.49, "O": 65.69, "Sn": 22.98}, "method": "One cell of this glass, which learned potentials quenched from the melt and DFT then relaxed. One cell's values scatter about the glass's. Springs kept the hot anions from pairing. So fast a quench leaves more disorder than a real glass has, and the composition may really crystallise or unmix. VASP then calculated the cells in r²SCAN+rVV10 at one k-point, without spin. A cell counts as relaxed if no force is over 0.15 eV/Å. A learned potential proposes how the ions follow a strain or a field, and directions in which it slides are pinned. That can leave one cell's modulus a fifth too high. The moduli are Voigt's averages, an upper bound. Neighbours are counted within 1.32 times the cation's usual distance to its three nearest anions, and their means are over the cations. The mean bond length averages each kind of bond's median. The formation energy is from the elements' crystals and molecules, whose runs had their own cutoff and k-meshes, with no correction. The electrons' responses are plain r²SCAN's. ε∞ is from our DFT code, by perturbation theory on a 3×3×3 mesh, with the cells as VASP had relaxed them. The ions' part of κ is VASP's, with Born charges from a finite field at one k-point. The spectrum is VASP's, of independent electrons on a 3×3×3 mesh, with the empty bands raised by HSE06's shift. Tauc's line is fitted where α is 30,000 to 200,000 per cm, and no gap is given where it ends well below the cells' lowest transitions. The index is at 633 nm, from our DFT code's ε∞, with that spectrum's dispersion.", "check_against_measurements": {"summary": "Against measurements on dense films and bulk glasses of oxides and oxynitrides, this method's mean error, and its root-mean-square error in a change, were: density 1% low and 5% (45 cases); Young's modulus 18% low and 21% (29 cases); index 1% high and 3% (34 cases); dielectric constant κ 3% low and 37% (76 cases); Tauc gap 13% low and 23% (31 cases, and 1 with no value). Over amorphous materials of all sorts, they were 1% high and 2% for 50 bond lengths, and 1% high and 13% for 53 coordination numbers. No formation energy or thermal conductivity was compared. Those cases had ε∞ from VASP's finite field at one k-point, so the index and κ with our DFT code's ε∞ haven't been compared with measurements.", "properties": {"density": {"bar": "met", "least_change_taken_as_resolved": "12%"}, "Young's modulus": {"bar": "missed, with an error in a change of 21% (23% among films), against a bar of 11% and 64% for predicting no change", "least_change_taken_as_resolved": "26%"}, "refractive index": {"bar": "missed, with an error in a change of 4.1% among films, against a bar of 3.5% and 19% for predicting no change", "least_change_taken_as_resolved": "7%"}, "dielectric constant κ": {"bar": "missed, with an error in a change of 37% (45% among films), against a bar of 15% and 90% for predicting no change", "least_change_taken_as_resolved": "57%"}, "mean bond length": {"bar": "missed, with an error in a change of 2.7% among films, against a bar of 2% and 22% for predicting no change", "least_change_taken_as_resolved": "4%"}, "mean coordination number": {"bar": "missed, with an error in a change of 13% (15% among films), against a bar of 10% and 69% for predicting no change", "least_change_taken_as_resolved": "17%"}}}, "atoms_in_the_cell": {"Ga": 6, "Hf": 6, "O": 67, "Sn": 23}, "density_g_per_cm3": 7.077, "youngs_modulus_gpa": 129.187, "mean_coordination": 5.829, "mean_bond_length_angstrom": 2.05, "formation_energy_ev_per_atom": -2.137, "static_dielectric_constant": 15.841, "refractive_index": 2.113, "bulk_modulus_gpa": 129.897, "shear_modulus_gpa": 48.412, "electronic_dielectric_constant": 4.29, "hse06_gap_between_levels_at_gamma_ev": 2.738, "failures": [], "structure_from_the_learned_potential": {"cubic_cell_side_angstrom": 10.757, "positions_angstrom": {"Ga": [[8.635, 7.312, 2.291], [5.994, 8.165, 4.241], [8.094, 1.497, 8.92], [0.265, 4.068, 7.862], [2.099, 9.594, 0.527], [5.618, 1.989, 1.766]], "Hf": [[2.345, 2.014, 1.61], [7.934, 4.498, 0.353], [6.178, 10.375, 6.897], [6.299, 4.93, 3.239], [6.272, 3.909, 8.183], [9.522, 6.986, 8.679]], "O": [[8.931, 7.513, 6.511], [7.244, 0.889, 2.408], [4.041, 3.007, 1.098], [4.769, 3.096, 6.962], [0.563, 4.995, 4.619], [10.234, 5.839, 1.798], [6.719, 3.261, 4.554], [4.866, 5.947, 1.851], [8.319, 8.533, 0.841], [9.169, 9.034, 8.908], [9.781, 0.98, 8.326], [0.74, 10.389, 10.26], [2.986, 7.836, 7.433], [5.348, 5.817, 7.499], [6.742, 0.274, 8.82], [7.446, 2.355, 7.21], [2.144, 5.007, 0.291], [7.705, 4.847, 6.937], [4.476, 3.655, 9.284], [5.673, 8.689, 0.215], [2.615, 2.899, 5.263], [0.741, 7.982, 5.304], [6.483, 3.587, 1.722], [9.727, 7.658, 3.706], [3.122, 9.744, 9.701], [4.316, 7.322, 4.336], [5.358, 8.939, 8.331], [9.851, 2.348, 3.976], [8.876, 4.9, 4.411], [6.702, 6.39, 4.61], [9.038, 0.68, 0.069], [4.473, 4.307, 3.999], [0.383, 1.738, 1.237], [2.919, 0.064, 1.618], [10.388, 3.373, 9.397], [7.306, 8.519, 3.067], [3.892, 6.435, 9.626], [7.386, 3.031, 9.723], [5.228, 0.599, 5.35], [10.613, 5.791, 7.355], [0.544, 8.676, 1.575], [4.226, 0.61, 8.096], [7.418, 7.158, 8.489], [4.948, 9.351, 2.919], [1.729, 0.85, 3.703], [1.531, 3.544, 2.752], [6.151, 8.539, 6.001], [2.355, 8.918, 3.533], [6.171, 5.32, 10.181], [3.159, 9.843, 5.78], [8.953, 5.622, 9.933], [5.577, 0.49, 0.658], [2.811, 7.869, 0.749], [0.138, 7.478, 10.136], [8.048, 10.437, 6.438], [9.117, 3.342, 1.611], [0.748, 9.232, 7.715], [2.195, 6.279, 2.886], [10.691, 10.634, 5.395], [7.606, 5.85, 1.928], [4.334, 1.658, 3.176], [10.394, 3.012, 6.414], [2.152, 4.195, 7.982], [9.666, 10.305, 2.622], [2.216, 1.956, 10.085], [2.759, 5.849, 5.824], [1.787, 1.239, 7.299]], "Sn": [[1.13, 6.587, 0.942], [9.24, 1.373, 2.097], [9.801, 10.039, 7.196], [2.704, 7.875, 5.445], [10.322, 4.202, 3.008], [4.81, 2.548, 5.041], [0.25, 9.305, 3.676], [0.886, 1.705, 5.359], [2.541, 9.997, 7.763], [10.16, 6.453, 5.34], [6.74, 9.792, 1.653], [2.505, 4.681, 4.166], [9.906, 9.366, 0.034], [3.191, 2.428, 8.3], [3.721, 7.529, 2.438], [4.145, 4.817, 0.214], [5.037, 10.344, 9.75], [3.305, 5.869, 7.77], [0.195, 1.574, 9.961], [5.742, 7.265, 9.503], [8.441, 3.303, 5.682], [7.003, 6.74, 6.563], [3.527, 10.62, 3.786]]}}, "structure_relaxed_by_dft": {"cubic_cell_side_angstrom": 10.748, "positions_angstrom": {"Ga": [[8.645, 7.301, 2.277], [5.997, 8.169, 4.239], [8.077, 1.492, 8.889], [0.263, 4.065, 7.864], [2.085, 9.597, 0.54], [5.617, 1.988, 1.764]], "Hf": [[2.349, 2.012, 1.614], [7.941, 4.492, 0.343], [6.141, 10.371, 6.893], [6.31, 4.932, 3.236], [6.268, 3.904, 8.166], [9.521, 6.986, 8.662]], "O": [[8.929, 7.524, 6.505], [7.232, 0.89, 2.428], [4.039, 3.011, 1.099], [4.769, 3.073, 6.959], [0.559, 4.996, 4.617], [10.224, 5.852, 1.802], [6.708, 3.259, 4.546], [4.875, 5.954, 1.85], [8.319, 8.527, 0.833], [9.137, 9.028, 8.893], [9.77, 0.966, 8.319], [0.741, 10.38, 10.217], [2.972, 7.823, 7.44], [5.347, 5.791, 7.477], [6.721, 0.267, 8.812], [7.431, 2.353, 7.187], [2.143, 5.004, 0.292], [7.71, 4.839, 6.926], [4.48, 3.65, 9.277], [5.663, 8.674, 0.238], [2.61, 2.899, 5.265], [0.757, 7.968, 5.29], [6.486, 3.587, 1.717], [9.72, 7.664, 3.709], [3.111, 9.738, 9.697], [4.319, 7.316, 4.336], [5.355, 8.917, 8.336], [9.827, 2.35, 3.987], [8.852, 4.9, 4.39], [6.705, 6.391, 4.604], [9.023, 0.653, 0.091], [4.473, 4.313, 3.992], [0.387, 1.715, 1.241], [2.935, 0.071, 1.616], [10.372, 3.367, 9.404], [7.308, 8.501, 3.055], [3.901, 6.428, 9.615], [7.383, 3.028, 9.708], [5.193, 0.59, 5.322], [10.611, 5.795, 7.346], [0.538, 8.709, 1.573], [4.224, 0.597, 8.081], [7.418, 7.146, 8.48], [4.955, 9.363, 2.919], [1.73, 0.847, 3.708], [1.524, 3.542, 2.753], [6.133, 8.534, 6.01], [2.368, 8.92, 3.524], [6.179, 5.311, 10.172], [3.147, 9.836, 5.789], [8.966, 5.619, 9.913], [5.588, 0.493, 0.644], [2.808, 7.864, 0.748], [0.139, 7.479, 10.129], [8.012, 10.444, 6.421], [9.122, 3.335, 1.6], [0.72, 9.195, 7.702], [2.201, 6.283, 2.883], [10.686, 10.623, 5.398], [7.602, 5.843, 1.912], [4.313, 1.668, 3.166], [10.384, 3.008, 6.414], [2.156, 4.185, 7.972], [9.632, 10.305, 2.686], [2.218, 1.957, 10.085], [2.768, 5.84, 5.818], [1.778, 1.234, 7.307]], "Sn": [[1.133, 6.587, 0.942], [9.231, 1.367, 2.109], [9.766, 10.017, 7.176], [2.713, 7.866, 5.443], [10.311, 4.203, 3.004], [4.799, 2.555, 5.029], [0.263, 9.305, 3.676], [0.89, 1.699, 5.368], [2.513, 9.97, 7.767], [10.154, 6.459, 5.329], [6.746, 9.788, 1.656], [2.503, 4.68, 4.16], [9.895, 9.363, 0.007], [3.194, 2.414, 8.301], [3.731, 7.535, 2.434], [4.148, 4.815, 0.216], [5.023, 10.327, 9.747], [3.314, 5.858, 7.761], [0.193, 1.568, 9.953], [5.753, 7.262, 9.515], [8.439, 3.295, 5.66], [6.999, 6.735, 6.556], [3.539, 10.619, 3.804]]}}, "run_times": ["r²SCAN response to a field in our DFT code, 4 runs (99 to 102 atoms): 31 to 37 s each on one H100."]}